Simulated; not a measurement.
{"formula": "Y8PdZn2", "space_group": "C2/m", "property": "magnetic ground state among collinear orders", "method": {"name": "r²SCAN", "program": "dft", "known_error": "On metals with no moment on V to Ni or in an f shell in our tests, it told rightly whether a magnet has a net moment or is an antiferromagnet in 4 of 7, gave moments to 7 of 18 that have no magnetic order, and made weak magnets' moments several times too large. Its competing phases and elements may have used any of our builds. Put on one zero, their energies agreed within 0.13 meV per atom in nine of ten, but about one magnetic run in fifty ended in another state."}, "notes": ["The moments are spins alone, and a site's is that within a sphere whose radius is about 0.4 of its atom's shortest bond.", "A label such as Y1 counts that element's sites, in the structure's order."], "caution": "Some of these results are doubtful; see the notes after them.", "values": {"magnetic_order": "antiferromagnetic", "kind_of_order_is_decided_in_this_method": true, "net_moment_μB_per_formula_unit": 0.0, "site_moments_μB": {"Y1": [0.13, -0.13], "Y2": [0.01, -0.01], "Y3": [0.04, -0.04], "Y4": [0.05, -0.05], "Pd": [0.08, -0.08], "Zn": [0.01, -0.01]}, "list_of_orders": [{"order": "the ground state's order (spins opposed in all of the Y1–Y1 pairs at 6.14 Å and none at 6.16 Å)", "energy_meV_per_magnetic_atom": -3.7}, {"order": "parallel spins", "energy_meV_per_magnetic_atom": 0}]}, "structure": {"cell": {"a": 17.789, "b": 5.113, "c": 6.767, "beta": 104.31}, "sites": [["Y", "4i", 0.0892, 0, 0.4447], ["Y", "4i", 0.1622, 0, 0.9708], ["Y", "4i", 0.2976, 0, 0.6731], ["Y", "4i", 0.4703, 0, 0.2173], ["Pd", "2a", 0, 0, 0], ["Zn", "4i", 0.3108, 0, 0.2648]], "relaxed_in": "r²SCAN", "starting_structure": "a calculated one from the Alexandria database"}, "ground_state": {"method": "r²SCAN", "program": "dft", "energy_above_hull_meV_per_atom": 63}, "notes_on_the_results": {"notes": ["By their coarse meshes of k-points, the list's energies can be several meV off.", "Spins are parallel out to 6.07 Å, and opposed in all of the Y1–Y1 pairs at 6.14 Å and in none at 6.16 Å. Each spin is spread over several atoms or lies between them. The spin density's absolute value adds up to 1.60 μB per formula unit, and the moments within atomic spheres, without their signs, to 0.55. The state that counts as parallel spins has a net moment of 0.68 μB per formula unit, though part of that state's own spin density is opposed, so that its absolute value adds up to 1.06. DFT often gives a metal weak moments that the real one lacks, so this one's may not be real.", "This is the lowest state found from 15 collinear starts. The list's distances and energies, per magnetic atom, are from rougher runs with fewer k-points, on the structure relaxed from parallel spins. With the full k-points, and relaxed only where that promised a gain, this state lies 2.4 meV per magnetic atom below parallel spins. Relaxing this order promised next to no gain, so its structure is the one to which the parallel start relaxed. Most of the moment lies outside the spheres of the atoms that count as magnetic, so these energies aren't couplings between those atoms' spins. The list leaves out the starts that lost their opposed spins, or that were compared only on other k-points. On the structure relaxed from parallel spins, this order lies 2.4 meV per magnetic atom below them with the full k-points, and 2.6 below them with a finer mesh. The atoms that count as magnetic here are 1/4 of the Y and all of the Pd."]}}